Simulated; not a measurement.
{"step": "SiHBr2* → SiHBr* + Br*", "face": "tetragonal WSi₂(112)", "about": "Part of a network of reactions for the thermal atomic layer deposition of WSi2 on itself. The slab was cut from the crystal at rev-vdW-DF2's lattice (a = 3.226, c = 7.858 Å), and is 8.4 Å thick, with its lowest 57% of atoms held and Si outermost. In rev-vdW-DF2 it had the lowest surface energy of 19 endings of 9 low-index faces that aren't polar, each in its smallest cell, at chemical potentials midway between those of the film's equilibria with its two neighbouring solids. In rev-vdW-DF2's tests of this slab with Cl, CO and an adatom, a finer k-mesh than the energies' moved an energy of adsorption by up to 0.005 eV (0.3%), a wider cell (where the site was the same) by 0.04 eV (2.4%), and more held layers by 0.09 eV (5.5%), where the percentages are of those energies' mean size. Its outer atoms shift off their symmetric places, in patterns that lie within 0.02 eV a cell of one another. The film is taken to be this form of the crystal, though it may grow in another, or be amorphous.", "method": "Plane-wave PAW DFT in our DFT code. rev-vdW-DF2 made the structures and vibrations, from starts that learned potentials proposed, and r²SCAN+rVV10, optB88-vdW and RPBE are single points on those structures. optB88-vdW is close kin to rev-vdW-DF2, so their agreement shows little, and RPBE has no dispersion, so it binds large fragments too weakly. A star marks what is adsorbed. Each fragment is alone in its cell on a clean face, where a film that grows is crowded and rough. Energies are electronic, with no zero-point energy unless they say so. The slab is W24Si60, with its lowest 48 atoms held, in a cell of 1.24 nm² by 25 Å, with a dipole correction. Its k-mesh is 2×2 shifted for structures and 3×3 for energies, which are extrapolated from a Gaussian smearing of 0.2 eV. Each energy had a search for lower electronic states. rev-vdW-DF2's also tested for a magnet, and the other methods have spin only where it found one. Wavenumbers are with the slab held still, so by the reduced mass the stretch of a bond to one of its atoms is too low, by up to about half where that atom is much the lighter. Reactants and products are each at their lowest found, and apart, from runs that aren't among those timed here. Atoms count as bonded within 1.22 times the sum of their covalent radii plus 0.1 Å, and hollows of different stacking aren't told apart.", "search": "The learned potential PET-MAD began 18 scans and 40 guesses with the bonds half made, and refined the lowest, which it also tried at 24 other places. Another learned potential climbed from 32 copies of the lowest tops. DFT tried 2 of the lowest paths, and a lower one may exist. Moves between sites and conformers are taken to be faster than the step. One calculator jumped between all these structures, which is the likely cause of any warning on its trajectory's energy.", "known_errors": ["Against 15 barriers of small molecules on Ru, Rh, Ir and NiAl, derived from measurements (three are those of functionals that match molecular beams, one of them RPBE), the mean absolute error was 0.41 eV (46% of the mean size) in rev-vdW-DF2, 0.50 (55%) in r²SCAN+rVV10, 0.35 (39%) in optB88-vdW and 0.16 (18%) in RPBE. On average rev-vdW-DF2 put the 7 from the gas 0.56 eV (77%) too low, the 5 splittings on the surface 0.29 eV (31%) too low and the 3 recombinations 0.28 eV (22%) too high. In rev-vdW-DF2, 29 differences between them of over 0.2 eV (0.87 on average) were 58% off, and 86% had the right sign. So rev-vdW-DF2 missed our pass mark (0.2 eV and 25%, with differences under 50% off and 85% right in sign). RPBE met it. Trends between faces are barely tested. No measured case had a halogen, a precursor or a large ligand, or was on Mo or a silicide.", "A random 162 steps were searched again on PET-MAD alone, about three times as hard and from another seed. In rev-vdW-DF2 its top was over 0.1 eV lower (about 14% of a typical barrier) in 24, and that much higher in 11. Only 10 of the lower ones were converged saddles that lead to the products, and those were at most 0.5 eV lower.", "As a test of the program alone, VASP made r²SCAN+rVV10 single points on the same structures for 1099 steps of smaller fragments without spin. Its barriers differed from our DFT code's by a mean 0.004 eV (0.6% of their mean size), and by at most 0.03."], "outcome": "On the lowest proposed path DFT found no saddle, and its start relaxed straight to the products. The top is no stationary point: DFT relaxed it with its reacting coordinates held where PET-MAD's path was highest, and with springs on any other bond within the adsorbate that was about to part. Its distances from the slab were held too, as a first relaxation slid away from that point or was otherwise unsound.", "top_above_the_reactants_eV": {"rev-vdW-DF2": 0.09, "r²SCAN+rVV10": 0.11, "optB88-vdW": 0.22, "RPBE": 0.34, "range": "0.25 eV, 132% of their mean size (0.13 eV without RPBE)"}, "reaction_energy_eV": {"rev-vdW-DF2": -0.49, "r²SCAN+rVV10": -0.58, "optB88-vdW": -0.41, "RPBE": -0.38, "range": "0.20 eV, 43% of their mean size (0.17 eV without RPBE)", "signs": "agree"}, "rates": {"about": "By transition-state theory, at kT/h over the highest in free energy of the top and the two sides, with no tunnelling, diffusion or count of equivalent paths. Where two fragments meet, a constant is per site, and is to be multiplied by both coverages. The adsorbate's atoms vibrate harmonically on a rigid slab, with imaginary modes and those under 50 cm⁻¹ raised to that, which understates the entropy of what is loosely bound.", "°C": [200, 300, 400], "forward": {"rev-vdW-DF2_zero_point_change_to_the_top_eV": -0.01, "rev-vdW-DF2_prefactor_over_the_top_at_300_°C_per_s": "1.2e+12", "log10_rate_constant_per_s": {"rev-vdW-DF2": [11.3, 11.4, 11.5], "r²SCAN+rVV10": [11.1, 11.3, 11.4], "optB88-vdW": [9.8, 10.2, 10.5], "RPBE": [8.6, 9.2, 9.6], "range": [2.7, 2.2, 1.9], "range_without_RPBE": [1.5, 1.2, 1.0]}}, "backward": {"rev-vdW-DF2_zero_point_change_to_the_top_eV": 0.0, "rev-vdW-DF2_prefactor_over_the_top_at_300_°C_per_s": "1.2e+12", "log10_rate_constant_per_s": {"rev-vdW-DF2": [5.9, 7.0, 7.8], "r²SCAN+rVV10": [4.7, 6.0, 6.9], "optB88-vdW": [5.3, 6.5, 7.4], "RPBE": [4.4, 5.7, 6.7], "range": [1.5, 1.3, 1.1], "range_without_RPBE": [1.2, 1.0, 0.9]}}}, "in_rev-vdW-DF2": {"apart": {"SiHBr2*": "Si to 1 Si", "Br*": "Br to 1 Si", "SiHBr*": "Si to 1 Si and 1 W"}, "along_the_path": {"top": {"eV_against_the_top_on_the_structures_mesh": 0.0, "parting_Br1–Si2_Å": 2.34, "bonded": "Si to 1 Si and 1 W; Br to 1 Si"}, "after": {"eV_against_the_top_on_the_structures_mesh": -0.28, "parting_Br1–Si2_Å": 3.38, "bonded": "Br to 1 Si (×2); Si to 2 Si and 1 W"}}, "at_the_top": {"bonds_to_the_slab_Å": {"Si2–W(s)": [2.48], "Si2–Si(s)": [2.65], "Br4–Si(s)": [2.58]}, "own_bonds_Å": {"Br1–Si2": 2.34, "Si2–H3": 1.5, "Si2–Br4": 2.43}, "bader_charge_e": -0.33, "bader_charges_e": {"Br1": -0.59, "Si2": 1.44, "H3": -0.62, "Br4": -0.56}, "work_function_eV": {"clean": 4.63, "with_it": 4.66}, "d_band_centre_of_the_bonded_atoms_when_clean_eV": -0.31, "largest_move_of_a_slab_atom_Å": 0.27, "wavenumbers_cm-1": "27i 36 50 79 97 119 242 288 354 666 738 2116", "structure_Å": "Br1 0.00 0.00 2.64; Si2 -0.25 1.92 1.33; H3 -1.47 2.50 1.99; Br4 1.40 3.32 2.43; W(s) 0.17 1.82 -1.11; Si(s) -1.19 -0.09 -0.12; Si(s) 2.20 3.23 -0.02"}}, "doubts": ["Some of these results are doubtful; see the notes after them."], "notes_on_the_results": {"doubts": ["SiHBr* moves distant atoms of the slab by up to 0.46 Å, so its energy may include a change of the face itself."]}, "run_times": ["a search for a fragment's poses with the learned potential PET-MAD (88 atoms): 397 s on 16 vCPUs (Intel Xeon).", "a search for a step's saddles with the learned potential PET-MAD (88 atoms): 629 s on 16 vCPUs (AMD EPYC).", "rev-vdW-DF2 search for a saddle and its ends in our DFT code, with the learned potential PET-MAD choosing the steps, 3 runs (88 atoms): 387 to 877 s each on 16 vCPUs (AMD EPYC, Intel Xeon).", "rev-vdW-DF2 relaxation of a slab in our DFT code (84 atoms): 26 s on 16 vCPUs (AMD EPYC).", "rev-vdW-DF2 single point on a slab in our DFT code, with a search for lower electronic states, 3 runs (84 to 88 atoms): 16 to 569 s each on 16 vCPUs (AMD EPYC, Intel Xeon).", "r²SCAN+rVV10 single point on a slab in our DFT code, with a search for lower electronic states, 2 runs (84 to 88 atoms): 82 to 93 s each on 16 vCPUs (AMD EPYC).", "optB88-vdW single point on a slab in our DFT code, with a search for lower electronic states, 2 runs (84 to 88 atoms): 29 to 40 s each on 16 vCPUs (AMD EPYC).", "RPBE single point on a slab in our DFT code, with a search for lower electronic states, 2 runs (84 to 88 atoms): 19 to 42 s each on 16 vCPUs (AMD EPYC, Intel Xeon).", "searches for saddles and their ends with a learned potential, and not DFT (88 atoms): 17 s on one shared H100.", "rev-vdW-DF2 relaxation of a held top in our DFT code, with the learned potential PET-MAD choosing the steps (88 atoms): 163 s on 16 vCPUs (Intel Xeon).", "rev-vdW-DF2 force constants of an adsorbate by finite differences in our DFT code (88 atoms): 726 s on 16 vCPUs (Intel Xeon)."]}